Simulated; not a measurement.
{"formula": "BaTi(BO3)2", "space_group": "R-3", "property": "effective masses", "method": {"name": "r²SCAN without spin–orbit coupling or phonons, as the bare bands' conductivity masses, averaged over each edge's carriers at 300 K", "program": "The DFT code and BoltzTraP2 26.3.1", "known_error": "In our tests against HSE06 with spin–orbit coupling, r²SCAN's mean masses were 8% off for the electrons of 12 semiconductors and 13% off for the holes of nine, which were mostly too light."}, "notes": ["A carrier's mass is the harmonic mean over directions.", "The distance to the next band is the least at one k-point, among the states within 0.1 eV of the edge.", "Values are capped at 50 mₑ. A heavier mass is only rough, and the interpolation's noise can make it far too light.", "Coordinates of k are in the reciprocal axes of the conventional cell.", "The remaining notes are on the crystal's structure and ground state.", "The gap in r²SCAN is typically 20 to 30% too narrow, by our tests."], "values": {"electron_mass_mₑ": 2.7, "electron_masses_by_direction_mₑ": {"in the ab plane": 1.8, "along c": "over 50"}, "electron_density_of_states_mass_mₑ": 4.6, "effective_density_of_conduction_states_at_300_K_per_cm3": 2.4e+20, "conduction_bottom_at": "Γ", "distance_to_the_next_conduction_band_eV": 0.25, "hole_mass_mₑ": 2.4, "hole_masses_by_direction_mₑ": {"in the ab plane": 1.7, "along c": 19}, "hole_density_of_states_mass_mₑ": 3.2, "effective_density_of_valence_states_at_300_K_per_cm3": 1.4e+20, "valence_top_at": "zone-boundary point k = (0, 0, 1.5)", "distance_to_the_next_valence_band_eV": 0.23}, "structure": {"cell": {"a": 5.038, "c": 16.428}, "sites": [["Ba", "3a", 0, 0, 0], ["Ti", "3b", 0, 0, 0.5], ["B", "6c", 0, 0, 0.2338], ["O", "18f", 0.0239, 0.4667, 0.9034]], "relaxed_in": "r²SCAN", "starting_structure": "a measured one from the Crystallography Open Database"}, "ground_state": {"method": "r²SCAN", "program": "dft", "energy_above_hull_meV_per_atom": 0, "magnetic_order": "none"}, "notes_on_the_results": {"notes": ["Electrons, whose edge lies at Γ: 1.78 mₑ in the ab plane and 120 along c, with a harmonic mean of 2.66. Their density-of-states mass, with all bands and valleys, is 4.55 mₑ. At the edge's own wavevector, the next band lies 0.29 eV higher. Among the states within 0.1 eV of the edge, that vertical distance falls to about 0.25 eV."]}, "run_times": {"this_property": ["r²SCAN single point with band energies (10 atoms, 81 k-points, bands at 78 k-points): 5 s on 4 vCPUs (AMD EPYC).", "r²SCAN single point with band energies, 3 runs (10 atoms, 81 k-points): from 4 s (bands at 200 k-points) to 5 s (bands at 320 k-points) on 16 vCPUs (AMD EPYC), summing to 13 s.", "BoltzTraP2, band interpolation and Boltzmann transport (10 atoms, 5 bands, 254 irreducible k-points): 7 s on 4 vCPUs (AMD EPYC).", "Together these used 4.3 vCPU-minutes."]}}